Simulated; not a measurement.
{"title": "On fluorinated α-Al₂O₃(0001), with 15.3 F per nm², one Al atom takes 2 H in exchange for the surface's halide", "sort": "ligand exchange", "process": "A model of a step in thermal atomic layer etching. Materials and reagents are varied systematically, so this pair needn't be a known or workable etch.", "surface": "fluorinated α-Al₂O₃(0001), with 15.3 F per nm². The reacting atom is one of the top Al atoms, chosen for its bonds to F. It starts with 3 O and 3 F as neighbours, of which no F is terminal.", "notation": "Each energy is that of its equation's right side less the left, so it's negative where energy is released. What isn't in square brackets is a gas.", "series": [{"series": "On fluorides and fluorinated surfaces, a metal atom takes 2 H in exchange for the surface's halide", "what_changes": "the surface", "here": "fluorinated α-Al₂O₃(0001), with 15.3 F per nm²"}, {"series": "On surfaces of Al₂O₃ that end in a halide, a metal atom takes 2 H in exchange for the surface's halide", "what_changes": "the face or the site", "here": "fluorinated α-Al₂O₃(0001), with 15.3 F per nm²"}, {"series": "On fluorinated α-Al₂O₃(0001), with 15.3 F per nm², one Al atom takes 2 of an anionic ligand in exchange for the surface's halide", "what_changes": "the ligand", "here": "H"}, {"series": "On fluorinated α-Al₂O₃(0001), with 15.3 F per nm², one Al atom takes one H after another", "what_changes": "their number", "here": 2}], "method": {"slab": "The slab was cut from the bulk crystal, with 4 Al–O₃–Al layers, of which the lowest is held. Each outer Al and its three O were replaced by three F. Its back has the same ending, which is held too. For this record DFT relaxed all but the 28 held atoms of the slab's 126 (Al₄₂O₄₂F₄₂), in a periodic cell of 12.58 by 12.58 Å at 120° (1.37 nm²) that is 25 Å high.", "dft": "Plane-wave PAW DFT in our DFT code, with a cutoff of 570 eV (around which the plane waves fade out), the Γ point alone, Gaussian smearing of 0.02 eV and a dipole correction. Each gas is one molecule in a box, at the same cutoff. Structures were converged on r²SCAN+rVV10's own forces, to 0.03 eV/Å unless a doubt says otherwise, by our optimiser, in which a learned potential only chooses the next point. Each energy is then a single point with a search for lower electronic states, magnetic ones included. The values in HSE06-D3(BJ), rev-vdW-DF2, RPBE and ωB97M-V are such single points on r²SCAN+rVV10's structures, and not those methods' own minima or saddles. RPBE has no dispersion term, so can put a state that dispersion binds, as it does a large adsorbed molecule, far too high.", "search": "Each changed surface was searched with the potential PET-MAD-S 1.6, learned from r²SCAN without spin, with D3(BJ) added, in 144 to 480 relaxations from random starts, short hot dynamics, ligands placed anew and hops of anions. Only forms in which every ligand is whole and bonded to the reacting atom, and no other metal atom has moved by over 1.6 Å, were counted. Those counts include a deeper search, from new starts and with more moves of anions, for the surface with 2 H on its Al atom and 2 F fewer and the surface without its Al atom and 3 F. The vacancy was also searched without the limit on moves, which gained 0.1 eV at most. Molecules' shapes and spins were searched with the learned potential OrbMol-v2. DFT relaxed the lowest one or few of each, and its own lowest is given. A lower form may exist."}, "known_errors": ["This sort missed our check against the temperatures at which chlorosilanes and TiCl₄ begin to etch fluoride powders, which tests only an order. Over 17 cases, the energy of an atom's whole removal from one flat face in r²SCAN+rVV10 put 28 of 38 like pairs (74%) in the measured order, where the mark was 75% and chance gives 50%. Those cases rest on seven slabs, and no other ligand or sort of surface was tested.", "A search with twice the effort and another seed led DFT to a form of one of the changed surfaces over 0.1 eV lower in 11 of 46 repeated cases (by up to 1.33 eV). Those repeats were made without any deeper search. On halides, slabs with 1.5 to 2.1 times the atoms changed 12 cases' energies by 0.076 eV on average (2.1% of their mean size), and by at most 0.22. VASP, on the same structures and where it found the same total moments, changed 26 cases' energies by 0.035 eV on average (1.3% of their mean size), and by at most 0.18. A finer k-mesh changed 24 cases' energies by 0.007 eV on average (0.2% of their mean size), and by at most 0.08.", "With two or more ligands on the atom, one search alone can miss a far lower form. ", "Molecules and crystals passed our check of the changes between like cases, against measured or tabulated enthalpies, which include the vibrations that these energies lack. r²SCAN+rVV10's mean errors, with their shares of the enthalpies' mean size, were 0.17 eV (5%) for 19 sublimations of halides, 0.10 eV (9%) for 13 gaseous dimers and adducts, 0.31 eV (33%) for 9 gas reactions that each exchange two to four F for Cl (half of it from InF₃ alone) and 0.33 eV (35%) for 4 reactions that form gaseous acetylacetonates. In the first two groups its values mostly lie above the enthalpies. On r²SCAN+rVV10's structures the four shares were 4, 8, 50 and 52% in HSE06-D3(BJ); 11, 10, 39 and 46% in rev-vdW-DF2; 43, 42, 41 and 53% in RPBE; 4, 5, 35 and 24% in ωB97M-V.", "Energies are electronic ones, extrapolated to no smearing, with no zero-point, thermal or entropy terms and no spin–orbit coupling. They hold for this slab and coverage, and the slab's size wasn't varied for this case.", "These are differences between minima. No barrier was calculated, nor any decomposition of the ligands, and each gas is the one written molecule, though some would condense or form larger ones."], "doubts": ["Its metal atoms are sixfold, under a closed layer of bridging F, so it's probably far less reactive than a rough fluorinated surface."], "values": [{"quantity": "energy to take up the last ligand from its acid", "definition": "[the surface with 1 H on its Al atom and 1 F fewer] + H₂ → [the surface with 2 H on its Al atom and 2 F fewer] + HF", "eV": {"r²SCAN+rVV10": 2.21, "HSE06-D3(BJ)": 1.93, "rev-vdW-DF2": 2.0, "RPBE": 1.7, "ωB97M-V": 2.12}, "agreement": "The 4 methods with dispersion agree on the sign, and span 0.28 eV, or 13% of r²SCAN+rVV10's value. RPBE, without dispersion, has the same sign as r²SCAN+rVV10."}, {"quantity": "energy for the atom to leave with its ligands", "definition": "[the surface with 2 H on its Al atom and 2 F fewer] → [the surface without its Al atom and 3 F] + AlH₂F", "eV": {"r²SCAN+rVV10": 3.91, "HSE06-D3(BJ)": 3.86, "rev-vdW-DF2": 3.3, "RPBE": 2.15, "ωB97M-V": 3.7}, "agreement": "The 4 methods with dispersion agree on the sign, and span 0.61 eV, or 16% of r²SCAN+rVV10's value. RPBE, without dispersion, has the same sign as r²SCAN+rVV10."}, {"quantity": "energy for the atom to leave as its plain halide", "definition": "[the starting surface] → [the surface without its Al atom and 3 F] + AlF₃", "eV": {"r²SCAN+rVV10": 4.86, "HSE06-D3(BJ)": 4.6, "rev-vdW-DF2": 4.01, "RPBE": 2.45, "ωB97M-V": 4.67}, "agreement": "The 4 methods with dispersion agree on the sign, and span 0.85 eV, or 17% of r²SCAN+rVV10's value. RPBE, without dispersion, has the same sign as r²SCAN+rVV10."}, {"quantity": "energy of the whole removal from this site", "definition": "[the starting surface] + 2 H₂ → [the surface without its Al atom and 3 F] + AlH₂F + 2 HF", "eV": {"r²SCAN+rVV10": 8.32, "HSE06-D3(BJ)": 7.71, "rev-vdW-DF2": 7.29, "RPBE": 5.54, "ωB97M-V": 7.93}, "agreement": "The 4 methods with dispersion agree on the sign, and span 1.03 eV, or 12% of r²SCAN+rVV10's value. RPBE, without dispersion, has the same sign as r²SCAN+rVV10."}, {"quantity": "dimerisation energy of the product", "definition": "2 AlH₂F → (AlH₂F)₂", "eV": {"r²SCAN+rVV10": -2.07, "HSE06-D3(BJ)": -1.93, "rev-vdW-DF2": -1.78, "RPBE": -1.5, "ωB97M-V": -1.95}, "agreement": "The 4 methods with dispersion agree on the sign, and span 0.29 eV, or 14% of r²SCAN+rVV10's value. RPBE, without dispersion, has the same sign as r²SCAN+rVV10."}, {"quantity": "energy to take up the last ligand from another reagent", "definition": "[the surface with 1 H on its Al atom and 1 F fewer] + SiH₄ → [the surface with 2 H on its Al atom and 2 F fewer] + SiH₃F", "eV": {"r²SCAN+rVV10": 1.05, "HSE06-D3(BJ)": 0.93, "rev-vdW-DF2": 0.9, "RPBE": 0.73, "ωB97M-V": 1.01}, "agreement": "The 4 methods with dispersion agree on the sign, and span 0.15 eV, or 14% of r²SCAN+rVV10's value. RPBE, without dispersion, has the same sign as r²SCAN+rVV10."}, {"quantity": "energy of the whole removal from this site by that reagent", "definition": "[the starting surface] + 2 SiH₄ → [the surface without its Al atom and 3 F] + AlH₂F + 2 SiH₃F", "eV": {"r²SCAN+rVV10": 6.01, "HSE06-D3(BJ)": 5.72, "rev-vdW-DF2": 5.09, "RPBE": 3.59, "ωB97M-V": 5.72}, "agreement": "The 4 methods with dispersion agree on the sign, and span 0.92 eV, or 15% of r²SCAN+rVV10's value. RPBE, without dispersion, has the same sign as r²SCAN+rVV10."}], "states": {"about": "All of these are r²SCAN+rVV10's, unless a key names another method. An atom's number is its place in the cell, and a bonded neighbour is any atom within about 1.3 times the sum of the covalent radii. A slab's gap and edges are those of the whole thin slab at its k-points, surface states and underside included, so they aren't the material's own. Where a molecule has no bound empty level, its LUMO is a state of its box. The dipole is the whole cell's, and is positive where its positive end is on top. Numbers differ from state to state. Positions are those of the reacting atom, its ligands and their bonded neighbours, or of the atoms around a vacancy, with the vacuum along +z.", "each": [{"state": "the starting surface", "formula": "Al₄₂O₄₂F₄₂", "bonded_neighbours_Å": {"Al104": "F113 1.76, F116 1.76, F120 1.76, O79 1.92, O74 1.92, O73 1.92"}, "bonds_that_tie_it_to_the_surface_Å": {"Al104": [1.76, 1.76, 1.76, 1.92, 1.92, 1.92]}, "bader_charges_e": {"Al104": 2.62}, "gap_eV": {"r²SCAN+rVV10": 7.71, "HSE06-D3(BJ)": 8.7}, "band_edges_from_the_vacuum_eV": {"r²SCAN+rVV10": {"highest_filled": -9.32, "lowest_empty": -1.61}, "HSE06-D3(BJ)": {"highest_filled": -10.19, "lowest_empty": -1.5}}, "dipole_e_Å": -0.04, "positions_Å": "O73 1.11 0.96 10.24; O74 0.28 -1.44 10.24; O79 -1.39 0.48 10.24; Al104 0.00 0.00 11.48; F113 1.52 -0.31 12.31; F116 -1.03 -1.15 12.31; F120 -0.49 1.47 12.31"}, {"state": "the surface with 1 H on its Al atom and 1 F fewer", "formula": "Al₄₂HO₄₂F₄₁", "bonded_neighbours_Å": {"Al104": "H126 1.66, F116 1.76, F113 1.77, O79 1.91, O73 1.92, O74 1.96"}, "bonds_that_tie_it_to_the_surface_Å": {"Al104": [1.76, 1.77, 1.91, 1.92, 1.96]}, "ligands'_bonds_to_metal_atoms_Å": ["H: H126–Al92 1.77, H126–Al104 1.66"], "rise_from_its_starting_place_Å": 0.01, "bader_charges_e": {"Al104": 2.58, "H126": -0.78}, "gap_eV": {"r²SCAN+rVV10": 7.57, "HSE06-D3(BJ)": 8.42}, "dipole_e_Å": 0.0}, {"state": "the surface with 2 H on its Al atom and 2 F fewer", "formula": "Al₄₂H₂O₄₂F₄₀", "bonded_neighbours_Å": {"Al104": "H126 1.67, H125 1.67, F113 1.77, O79 1.92, O74 1.95, O73 1.96"}, "bonds_that_tie_it_to_the_surface_Å": {"Al104": [1.77, 1.92, 1.95, 1.96]}, "ligands'_bonds_to_metal_atoms_Å": ["H: H125–Al92 1.77, H125–Al104 1.67", "H: H126–Al96 1.77, H126–Al104 1.67"], "rise_from_its_starting_place_Å": 0.02, "bader_charges_e": {"Al104": 2.54, "H125": -0.79, "H126": -0.78, "sum over the ligands": -1.57}, "gap_eV": {"r²SCAN+rVV10": 7.33, "HSE06-D3(BJ)": 8.13}, "band_edges_from_the_vacuum_eV": {"r²SCAN+rVV10": {"highest_filled": -8.82, "lowest_empty": -1.49}, "HSE06-D3(BJ)": {"highest_filled": -9.49, "lowest_empty": -1.36}}, "dipole_e_Å": 0.03, "positions_Å": "O73 1.10 0.97 10.25; O74 0.28 -1.44 10.22; O79 -1.40 0.47 10.21; Al92 -1.77 2.04 11.15; Al96 -0.88 -2.55 11.15; Al104 -0.06 0.00 11.49; F113 1.48 -0.30 12.32; H125 -0.54 1.41 12.25; H126 -1.02 -1.15 12.24"}, {"state": "H₂", "formula": "H₂", "bonded_neighbours_Å": {"H1": "H2 0.74"}, "bader_charges_e": {"H1": 0.0, "H2": 0.0}}, {"state": "HF", "formula": "HF", "bonded_neighbours_Å": {"H1": "F2 0.92"}, "bader_charges_e": {"H1": 0.72, "F2": -0.72}}, {"state": "the surface without its Al atom and 3 F", "formula": "Al₄₁O₄₂F₃₉", "bonded_neighbours_Å": {"O74": "Al96 1.75, Al70 1.79, Al62 1.88", "O79": "Al92 1.75, Al69 1.79, Al62 1.88", "O73": "Al95 1.75, Al67 1.79, Al62 1.88", "Al96": "O74 1.75, O78 1.82, O83 1.86, F112 1.85, F118 1.86", "Al92": "O79 1.75, O76 1.82, O82 1.86, F106 1.85, F116 1.86", "Al95": "O73 1.75, O81 1.82, O88 1.86, F115 1.85, F111 1.86", "F116": "Al103 1.78, Al92 1.86", "F111": "Al99 1.78, Al95 1.86"}, "gap_eV": {"r²SCAN+rVV10": 6.72, "HSE06-D3(BJ)": 7.78}, "dipole_e_Å": 0.28, "positions_Å": "O73 7.45 11.89 10.23; O74 6.58 9.39 10.23; O79 4.84 11.39 10.23; Al92 4.46 12.93 10.98; Al95 8.96 11.46 10.98; Al96 5.44 8.29 10.98; F111 8.82 12.80 12.26; F116 3.37 12.13 12.26"}, {"state": "AlH₂F", "formula": "AlH₂F", "bonded_neighbours_Å": {"Al1": "H3 1.57, H2 1.57, F4 1.65"}, "bader_charges_e": {"Al1": 2.37, "H2": -0.74, "H3": -0.74, "F4": -0.89}, "homo_lumo_gap_eV": {"r²SCAN+rVV10": 6.01, "HSE06-D3(BJ)": 6.61}, "positions_Å": "Al1 7.66 8.07 7.95; H2 9.21 8.25 8.05; H3 6.85 7.65 6.67; F4 6.78 8.35 9.32"}, {"state": "AlF₃", "formula": "AlF₃", "bonded_neighbours_Å": {"Al1": "F4 1.63, F3 1.63, F2 1.63"}, "bader_charges_e": {"Al1": 2.6, "F4": -0.87}}, {"state": "(AlH₂F)₂", "formula": "Al₂H₄F₂", "bonded_neighbours_Å": {"Al1": "H3 1.57, H2 1.57, F4 1.82, F8 1.82", "Al5": "H6 1.57, H7 1.57, F8 1.82, F4 1.82"}, "bader_charges_e": {"Al1": 2.41, "Al5": 2.41, "H7": -0.75, "F8": -0.92}}, {"state": "SiH₄", "formula": "SiH₄", "bonded_neighbours_Å": {"Si1": "H2 1.48, H4 1.48, H3 1.48, H5 1.48"}, "bader_charges_e": {"Si1": 2.77, "H5": -0.69}}, {"state": "SiH₃F", "formula": "SiH₃F", "bonded_neighbours_Å": {"Si1": "H3 1.48, H2 1.48, H4 1.48, F5 1.60"}, "bader_charges_e": {"Si1": 2.96, "H4": -0.7, "F5": -0.87}}]}, "run_times": ["r²SCAN+rVV10 relaxation in our DFT code, with the learned potential PET-MAD choosing the steps, 5 runs (122 to 126 atoms): 31 to 81 s each on 16 vCPUs (AMD EPYC, Intel Xeon).", "r²SCAN+rVV10 single point in our DFT code, with a search for lower electronic states, 5 runs (122 to 126 atoms): 44 to 115 s each on 16 vCPUs (AMD EPYC, AMD EPYC 9755, Intel Xeon).", "search for low forms with the learned potential PET-MAD and D3(BJ), 7 runs (122 to 126 atoms): 1,473 to 4,270 s each on 16 vCPUs (AMD EPYC, Intel Xeon).", "search for low forms with the learned potential PET-MAD and D3(BJ) (126 atoms): 1,660 s on 32 vCPUs (Intel Xeon).", "rev-vdW-DF2 single point in our DFT code, with a search for lower electronic states, 5 runs (122 to 126 atoms): 33 to 85 s each on 16 vCPUs (AMD EPYC, AMD EPYC 9755, Intel Xeon).", "RPBE single point in our DFT code, with a search for lower electronic states, 5 runs (122 to 126 atoms): 21 to 49 s each on 16 vCPUs (AMD EPYC, AMD EPYC 9755).", "HSE06-D3(BJ) single point in our DFT code, with a search for lower electronic states, 3 runs (122 to 126 atoms): 11 to 13 s each on one H200.", "ωB97M-V single point in our DFT code, with a search for lower electronic states, 3 runs (122 to 126 atoms): 25 to 26 s each on one H200.", "HSE06-D3(BJ) single point in our DFT code, with a search for lower electronic states, 2 runs (126 atoms): 251 to 316 s each on 16 vCPUs (Intel Xeon).", "ωB97M-V single point in our DFT code, with a search for lower electronic states, 2 runs (126 atoms): 827 to 986 s each on 16 vCPUs (Intel Xeon).", "search for a molecule's low forms with the learned potential OrbMol-v2, 7 runs (2 to 7 atoms): 13 to 26 s each on 8 vCPUs (AMD EPYC).", "r²SCAN+rVV10 relaxation of a molecule in our DFT code, with the learned potential OrbMol-v2 choosing the steps, 7 runs (2 to 8 atoms): 10 to 37 s each on 16 vCPUs (AMD EPYC, Intel Xeon).", "r²SCAN+rVV10 single point of a molecule in our DFT code, with a search for lower electronic states, 7 runs (2 to 8 atoms): 29 to 121 s each on 8 vCPUs (AMD EPYC, Intel Xeon).", "rev-vdW-DF2 single point of a molecule in our DFT code, with a search for lower electronic states, 7 runs (2 to 8 atoms): 16 to 53 s each on 8 vCPUs (AMD EPYC, Intel Xeon).", "RPBE single point of a molecule in our DFT code, with a search for lower electronic states, 7 runs (2 to 8 atoms): 8 to 23 s each on 8 vCPUs (AMD EPYC, Intel Xeon).", "HSE06-D3(BJ) single point of a molecule in our DFT code, with a search for lower electronic states, 7 runs (2 to 8 atoms): 19 to 56 s each on 8 vCPUs (AMD EPYC, Intel Xeon).", "ωB97M-V single point of a molecule in our DFT code, with a search for lower electronic states, 6 runs (2 to 5 atoms): 63 to 215 s each on 8 vCPUs (AMD EPYC, Intel Xeon).", "a run of our DFT code that needed more memory (8 atoms): 118 s on 8 vCPUs (Intel Xeon).", "ωB97M-V single point of a molecule in our DFT code, with a search for lower electronic states (8 atoms): 86 s on 16 vCPUs (AMD EPYC)."]}